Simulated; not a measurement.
{"formula": "Sr2Mg4Sn3Bi", "space_group": "P-4m2", "property": "orbital make-up of the electronic states", "method": {"name": "r²SCAN, with Löwdin's projections of the states", "program": "our DFT code", "known_error": "In our tests on 61 crystals, our DFT code and VASP agreed within 0.05 eV on a centre and 1 point on a share nine times in ten, but another choice of orbitals often changes a share by 10 to 60% of itself, and typically moves a centre by 0.1 eV, or by 0.3 for an early metal's d and 0.7 for a metal's p."}, "notes": ["Our DFT code projects the states on free atoms' orbitals, made orthogonal by Löwdin's method, and our own script averages over energy, so counts and shares are approximate.", "A shell's centre is the mean energy of the middle 80% of its filled states, over all its element's atoms, and its marks are the means around their 10% and 90% points. Its count includes its share of the bonds, so a formally empty shell has one too.", "Energies are from the Fermi level, and states are counted down to −17 eV. A shell may have gaps between its marks, so its centre is a mean and needn't be a level. Weight in a distant band can pull a mark far out, and the centre too.", "Densities of states are of both spins, and are converged to about 5%, except beside narrow peaks and in dips. Those at the Fermi level are averaged over about 0.1 eV, so beside a steep edge they take in its tail.", "The rest of the states lies in shells that aren't named, such as most elements' outer s, or in no orbital, as between the atoms. Most metals' empty p shells aren't projected on, so their neighbours' counts and shares take in part of that weight.", "The empty d shell of Sr is projected on for the shares, and not for the counts.", "The d shell of Sr is wide enough to take in part of the neighbours' states, so its weight at the Fermi level can be too high.", "These states are calculated without spin–orbit coupling, which would split Bi 6p and Sn 5p."], "values": {"filled_shells": {"Sn 5s": {"electrons_per_atom": 1.7, "centre_eV": -7.39, "lower_mark_eV": -8.3, "upper_mark_eV": -3.8}, "Sn 5p": {"electrons_per_atom": 4.2, "centre_eV": -2.08, "lower_mark_eV": -4.0, "upper_mark_eV": -0.6}, "Bi 6s": {"electrons_per_atom": 1.9, "centre_eV": -11.39, "lower_mark_eV": -12.0, "upper_mark_eV": -5.9}, "Bi 6p": {"electrons_per_atom": 4.2, "centre_eV": -3.04, "lower_mark_eV": -5.7, "upper_mark_eV": -1.1}}, "states_at_the_fermi_level_per_eV_per_atom": 0.1, "mean_states_per_eV_per_atom_in_ranges_from_the_fermi_level": {"−1.5 to 0 eV": 0.41, "−0.3 to 0 eV": 0.19, "0 to 0.3 eV": 0.095, "0 to 1.5 eV": 0.31}, "shares_at_the_fermi_level_percent": {"Sn 5p": 55, "Bi 6p": 21, "Sr 4d": 9, "Sn 5s": 4, "Bi 6s": 3, "the rest": 9}, "states_at_the_fermi_level_per_eV_per_atom_of_its_element": {"Sr 4d": 0.045, "Sn 5s": 0.012, "Sn 5p": 0.19, "Bi 6s": 0.035, "Bi 6p": 0.22}}, "structure": {"cell": {"a": 4.905, "c": 11.948}, "sites": [["Sr", "2g", 0, 0.5, 0.2508], ["Mg", "1a", 0, 0, 0], ["Mg", "1b", 0.5, 0.5, 0], ["Mg", "2g", 0, 0.5, 0.6349], ["Sn", "1c", 0.5, 0.5, 0.5], ["Sn", "2g", 0, 0.5, 0.8642], ["Bi", "1d", 0, 0, 0.5]], "relaxed_in": "r²SCAN", "starting_structure": "a calculated one from the Alexandria database"}, "ground_state": {"method": "r²SCAN", "program": "our DFT code", "energy_above_hull_meV_per_atom": 75, "magnetic_order": "none"}, "notes_on_the_results": {"notes": ["Within 1.5 eV of the Fermi level the density of states, per eV and atom and averaged over about 0.1 eV, is highest (0.72) at the upper end of that range. Within 1.5 eV of the Fermi level it is lowest (0.095) at +0.20 eV."]}, "run_times": {"this_property": ["Our DFT code, r²SCAN single point with density of states, 2 runs (10 atoms, 147 k-points, 1,176-point k-mesh for the density of states): 34 to 37 s each on 16 vCPUs (AMD EPYC).", "Of these, the runs added for the analysis of the shells (methods run: r²SCAN) used 9.1 vCPU-minutes.", "Of these, the runs added for the analysis of the Fermi level (methods run: r²SCAN) used 9.9 vCPU-minutes.", "A calculation may also rest on runs that weren't added for it."]}}